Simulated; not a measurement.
{"formula": "LaIBr2", "space_group": "Cmcm", "property": "spin–orbit splittings at the band edges", "method": {"name": "r²SCAN with spin–orbit coupling", "program": "dft", "known_error": "In our tests on 11 semiconductors with no atom heavier than tellurium, r²SCAN's split-off energies were typically 5% under the measured ones (in Carrier and Wei, arXiv:cond-mat/0403409), while its gaps are usually too narrow, and its spin splittings have had only one test against measurement (Sakano et al., arXiv:1205.3005)."}, "notes": ["The bands, and so the gap, were made self-consistent with spin–orbit coupling, with no atom moved.", "The crystal has an inversion, which with time reversal keeps every level twofold, so no band's spins are split.", "Coordinates of k are in the reciprocal axes of the conventional cell.", "The remaining notes are on the crystal's structure and ground state.", "The gap of a halide in r²SCAN+rVV10 is typically 25 to 35% too narrow, by our tests.", "With spin–orbit coupling a gap in r²SCAN+rVV10 is usually too narrow, so it needn't be nearer the real one than the gap without."], "caution": "Some of these results are doubtful; see the notes after them.", "structure": {"cell": {"a": 4.429, "b": 12.568, "c": 9.321}, "sites": [["La", "4c", 0, 0.2524, 0.25], ["I", "4c", 0, 0.5644, 0.25], ["Br", "8f", 0, 0.1497, 0.5633]], "relaxed_in": "r²SCAN+rVV10", "starting_structure": "a calculated one, made by putting other elements into a structure from the Materials Project or the Crystallography Open Database and relaxing it with the learned potential PET-OMat"}, "values": {"r²SCAN_gap_without_the_coupling_eV": 2.62, "r²SCAN_gap_with_the_coupling_eV": 2.43, "valence_top_at": "Γ", "conduction_bottom_at": "zone-boundary point k = (0, 1, 0)", "valence_spin_splitting_meV": 0, "valence_spin_splitting_coefficient_α_eV_Å": 0, "conduction_spin_splitting_meV": 0, "conduction_spin_splitting_coefficient_α_eV_Å": 0}, "ground_state": {"method": "r²SCAN+rVV10", "program": "dft", "energy_above_hull_meV_per_atom": 12, "magnetic_order": "none"}, "notes_on_the_results": {"notes": ["Without the coupling, the valence edge at Γ has three levels within 382 meV. With it, the second pair of levels there lies 262 meV lower than the first, and the third 742 meV lower. The closest fit to one threefold level has a split-off energy of 551 meV. That doesn't count as a value, since levels so far apart may be unrelated, and fit by chance.", "Without the coupling, the conduction edge isn't a threefold level that lies clear of the other bands, so it gets no split-off energy.", "The remaining notes are on the crystal's structure and ground state.", "The crystal's relaxation moved far from the starting structure.", "The crystal's strongest bonds, judged by their lengths, formed layers before its relaxation, and now form a three-dimensional network.", "Another structure of this formula, one from OQMD in space group P2_1/m, lies 11 meV per atom below the crystal."]}, "run_times": {"this_property": ["r²SCAN single point, 2 runs (8 atoms): 13 s (48 k-points) and 16 s (144 k-points) on 4 vCPUs (Intel Xeon).", "r²SCAN single point with band energies, 2 runs (8 atoms, 48 k-points): 16 s (bands at 9 k-points) and 26 s (bands at 62 k-points) on 4 vCPUs (Intel Xeon).", "r²SCAN+SOC single point with band energies (8 atoms, 48 k-points, with a search for the band edges over many further k-points): 13 s on 16 vCPUs (Intel Xeon).", "Together these used 8.2 vCPU-minutes."]}}